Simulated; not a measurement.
{"formula": "ZnIn2Te3Se", "space_group": "P1", "property": "point defect", "of": {"defect": "Se on Te's site", "site": ["Te", "1a", 0.393, 0.3567, 0.7263]}, "method": {"name": "r²SCAN+rVV10 supercell at one k-point, searched from several starting structures in PBEsol, corrected for its size, and set against HSE06's band edges", "program": "VASP 6.6.1, with our DFT code for the band edges and the permittivity, and pydefect 0.10.1 for the correction"}, "notes": ["Charges from +2 to −2 were calculated, in a supercell of 49 atoms whose images lie 11.3 Å apart. There, at one mean-value k-point, away from Γ, VASP relaxed 20 defect structures with PBEsol, and then, with r²SCAN+rVV10, the best at each charge that the defect held. A relaxation stops, often at its first step in the second functional, once it is predicted to gain under 4 meV more in the first or 8 meV in the second, and that gain is counted. One that runs out of steps may have up to 50 meV left. The size correction (after Kumagai and Oba) uses a static permittivity of 11.1 to 11.8 by axis. Of three sites it is on the one that is lowest at a charge of 0, by 0.00 and 0.04 eV in PBEsol. Its other charges were started only there, and on another site its levels may differ.", "An electron that might trap itself beside it wasn't sought. Only the nearest neighbours are listed, so longer bonds may be left out.", "The remaining notes are on the crystal's structure and ground state.", "The gap in r²SCAN+rVV10 is typically 20 to 30% too narrow, by our tests.", "With spin–orbit coupling a gap in r²SCAN+rVV10 is usually too narrow, so it needn't be nearer the real one than the gap without."], "caution": "Some of these results are doubtful; see the notes after them.", "values": {"host_band_gap_eV": 1.64, "stable_charges": [0], "transition_levels": [], "formation_energy_with_fermi_level_at_valence_band_top_eV": {"0": 0.03}, "formation_energy_with_fermi_level_in_mid_gap_eV": 0.03, "growth_for_these_energies": {"favours_the_defect": "most", "chemical_potentials_from_elements_at_0_K_eV": {"Se": -0.46, "Te": 0.0}, "in_equilibrium_with": ["the phases into which the crystal would decompose, in its place", "solid ZnIn₂Se₄ from the Materials Project", "solid ZnIn₂Te₄ from the Materials Project"]}}, "structure": {"cell": {"a": 6.047, "b": 6.06, "c": 7.409, "alpha": 65.96, "beta": 65.98, "gamma": 89.43}, "sites": [["Zn", "1a", 0, 0, 0], ["In", "1a", 0.2355, 0.7572, 0.4841], ["In", "1a", 0.4818, 0.5195, 0.9975], ["Te", "1a", 0.393, 0.3567, 0.7263], ["Te", "1a", 0.6425, 0.1416, 0.2621], ["Te", "1a", 0.8585, 0.9348, 0.7283], ["Se", "1a", 0.0877, 0.6283, 0.247]], "relaxed_in": "r²SCAN+rVV10", "starting_structure": "a calculated one from the Open Quantum Materials Database"}, "ground_state": {"method": "r²SCAN+rVV10", "program": "our DFT code", "energy_above_hull_meV_per_atom": 9, "magnetic_order": "none"}, "notes_on_the_results": {"notes": ["Aligned by the mean electrostatic potential, HSE06's valence-band top lies 0.21 eV below r²SCAN+rVV10's, and its conduction-band bottom 0.18 eV above r²SCAN+rVV10's, whose gap is 1.25 eV with the supercell's settings. These values leave out spin–orbit coupling, which narrows the ground state's gap by 0.21 eV. Unless it is said below, a deep level stays put while those edges move, so its depth changes by that edge's shift.", "The defect is neutral at every Fermi level, with no level in the gap.", "At a charge of 0, it has 1 Zn at 2.48 Å and 2 In at 2.63 Å, where Te had 1 Zn at 2.65 Å and 2 In at 2.79 Å.", "These energies put the crystal 9 meV per atom above its competing phases of other formulas, which is within the functional's error, so it is taken as level with them, which narrows the chemical potentials' range or fixes them.", "These numbers aren't settled, and are only for information. With the Fermi level at the valence-band top, the formation energy came out at 4.60 eV at a charge of −2.", "With the Fermi level at the valence-band top, the formation energy is 1.29 eV at a charge of +2. By these runs that charge is never stable, and in a larger cell the defect may not keep it."], "on_the_method": {"known_error": "This sort of defect wasn't checked systematically, but donors' levels deeper than 0.1 eV were 0.4 eV from measured ones on average, and anion vacancies' 0.6 eV; formation energies were 0.5 eV off for Schottky and Frenkel pairs, nearly all in halides, and a like calculation of neutral oxygen vacancies was 0.8 eV off."}}, "run_times": {"this_property": ["Our DFT code, r²SCAN single point, 2 runs (7 atoms): 15 s (48 k-points) and 35 s (180 k-points) on 4 vCPUs (AMD EPYC).", "Our DFT code, r²SCAN single point with band energies (7 atoms, 48 k-points, bands at 196 k-points): 14 s on 16 vCPUs (AMD EPYC).", "Our DFT code, r²SCAN single point with band energies (7 atoms, 48 k-points, bands at 22 k-points): 16 s on 4 vCPUs (AMD EPYC).", "Our DFT code, HSE06 single point with band energies (7 atoms, 100 k-points, bands at 3 k-points): 2.4 min on 32 vCPUs (Intel Xeon).", "Our DFT code, r²SCAN single point with band energies (7 atoms, 100 k-points, bands at 4 k-points): 20 s on 4 vCPUs (Intel Xeon).", "Our DFT code, r²SCAN DFPT Γ-point phonons, permittivity and Born charges with their ground state (7 atoms, 120 k-points, 448-point k-mesh for the density and further k-points of its own for the field's response): 4.7 min on 16 vCPUs (Intel Xeon).", "pydefect, finite-size charge corrections, 16 runs: 2 s each on 4 vCPUs (Intel Xeon), summing to 32 s.", "Its runs, timed or not, include those on the perfect crystal, and any on an element, but not those behind its hull of competing phases."]}}